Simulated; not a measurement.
{"formula": "LiNdP4N8", "space_group": "Pnma", "property": "orbital make-up of the electronic states", "method": {"name": "r²SCAN, with Löwdin's projections of the states", "program": "our DFT code", "known_error": "In our tests on 61 crystals, our DFT code and VASP agreed within 0.05 eV on a centre and 1 point on a share nine times in ten, but another choice of orbitals often changes a share by 10 to 60% of itself, and typically moves a centre by 0.1 eV, or by 0.3 for an early metal's d and 0.7 for a metal's p."}, "notes": ["Our DFT code projects the states on free atoms' orbitals, made orthogonal by Löwdin's method, and our own script averages over energy, so counts and shares are approximate.", "A shell's centre is the mean energy of the middle 80% of its filled states, over all its element's atoms, and its marks are the means around their 10% and 90% points. Its count includes its share of the bonds, so a formally empty shell has one too.", "What a shell has below the lowest energy that is counted, as in the 2s bands of N, O and F, is left out, so its count can be short.", "Energies are from the valence-band top, and states are counted down to −12 eV. A shell may have gaps between its marks, so its centre is a mean and needn't be a level. Weight in a distant band can pull a mark far out, and the centre too.", "The shares of the highest filled and the lowest empty state are means over any states that are degenerate with them. Those within 0.3 eV can differ, since a flatter band nearby can outweigh that state.", "The rest of the states lies in shells that aren't named, such as most elements' outer s, or in no orbital, as between the atoms. Most metals' empty p shells aren't projected on, so their neighbours' counts and shares take in part of that weight.", "The d shell of Nd is wide enough to take in part of the neighbours' states, so its weight in the filled states can be too high.", "The remaining notes are on the crystal's structure and ground state.", "Nd is calculated as trivalent, with its 4f electrons held in the core, so their moment and levels are left out. Its PAW file is pslibrary's, regenerated with an added f projector that was set by agreement with VASP.", "The gap in r²SCAN is usually too narrow, but the 4f levels that are left out, above all Pr's and Tb's, can really lie inside a wide gap, and make the real one narrower still."], "structure": {"cell": {"a": 8.745, "b": 7.881, "c": 9.135}, "sites": [["Li", "4c", 0.0531, 0.25, 0.0658], ["Nd", "4c", 0.4138, 0.25, 0.0855], ["P", "8d", 0.0704, 0.5628, 0.1908], ["P", "8d", 0.2289, 0.5591, 0.918], ["N", "4c", 0.199, 0.25, 0.42], ["N", "4c", 0.4766, 0.25, 0.6388], ["N", "8d", 0.0763, 0.5661, 0.8171], ["N", "8d", 0.1296, 0.5571, 0.3593], ["N", "8d", 0.1971, 0.0252, 0.0788]], "relaxed_in": "r²SCAN", "starting_structure": "a calculated one from the Materials Project"}, "values": {"filled_shells": {"Nd 5d": {"electrons_per_atom": 1.3, "centre_eV": -3.02, "lower_mark_eV": -5.9, "upper_mark_eV": -1.1}, "P 3p": {"electrons_per_atom": 1.4, "centre_eV": -6.89, "lower_mark_eV": -9.9, "upper_mark_eV": -3.2}, "N 2p": {"electrons_per_atom": 4.4, "centre_eV": -3.51, "lower_mark_eV": -8.4, "upper_mark_eV": -0.8}}, "shares_within_0.3_eV_of_the_valence_band_top_percent": {"N 2p": 94, "Nd 5d": 2, "P 3p": 1, "the rest": 3}, "shares_within_0.3_eV_of_the_conduction_band_bottom_percent": {"Nd 5d": 77, "N 2p": 6, "P 3p": 5, "the rest": 12}, "shares_of_the_highest_filled_state_percent": {"N 2p": 95, "P 3p": 2, "the rest": 3}, "shares_of_the_lowest_empty_state_percent": {"Nd 5d": 73, "N 2p": 7, "P 3p": 6, "the rest": 15}}, "ground_state": {"method": "r²SCAN", "program": "our DFT code", "energy_above_hull_meV_per_atom": 0, "magnetic_order_without_4f_moments": "none"}, "run_times": {"this_property": ["Our DFT code, r²SCAN single point with density of states (56 atoms, 36 k-points, 294-point k-mesh for the density of states): 1.9 min on 16 vCPUs (AMD EPYC)."]}}